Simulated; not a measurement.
{"formula": "Co2Ni8Pt", "space_group": "C2/m", "property": "magnetic moments under pressure", "method": {"name": "r²SCAN, from cells of slightly less and more volume with the shape and atoms relaxed, at 0 K", "program": "dft", "known_error": "In our tests of r²SCAN on three strongly magnetic metals, the net moment's fall with pressure was within 12% of the measured one in two of them, but three times too small in YFe₂, and in 29 crystals whose d ln m/d ln V was 1 or more, another meta-GGA found no magnetic order in half, and typically differed by a factor of two in the rest."}, "notes": ["The values leave out spin–orbit coupling.", "The remaining notes are on the crystal's structure and ground state.", "r²SCAN puts the magnetic metals Cr, Fe and Co too low in energy beside many of their compounds, so one that has been made can seem unstable, most of all where that element is among its competing phases.", "r²SCAN can give a metal moments that are too large, or that the real one lacks, and can choose the wrong order."], "structure": {"cell": {"a": 12.81, "b": 3.514, "c": 5.58, "beta": 104.77}, "sites": [["Co", "4i", 0.2721, 0, 0.3689], ["Ni", "4i", 0.0928, 0, 0.4585], ["Ni", "4i", 0.1848, 0, 0.9082], ["Ni", "4i", 0.359, 0, 0.8098], ["Ni", "4i", 0.4504, 0, 0.2814], ["Pt", "2a", 0, 0, 0]], "relaxed_in": "r²SCAN", "starting_structure": "a calculated one from the Alexandria database"}, "values": {"log_moment_slope_with_log_volume": 0.59, "hydrostatic_bulk_modulus_GPa": 224}, "ground_state": {"method": "r²SCAN", "program": "dft", "energy_above_hull_meV_per_atom": 14, "magnetic_order": "ferromagnetic"}, "notes_on_the_results": {"notes": ["With 2% less and more volume (steps of 0.02 in ln V), and the shape and atoms relaxed, in the same magnetic order, the pressure changes by +4.70 and −4.25 GPa, which is a bulk modulus of 224 GPa. Each 1% of volume changes a by 0.34%, b by 0.33% and c by 0.32%, and the angles too.", "The integral of the spin density's size, which is 1.09 μB per atom, changes by −1.18% when squeezed and by +1.18% when stretched, so d ln m/d ln V is 0.59. The net moment changes by −0.090 and +0.089 μB per formula unit."]}, "run_times": {"this_property": ["r²SCAN relaxation in a fixed cell, 9 runs (11 atoms, 800 k-points, spin-polarised): from 52 s (1 step) to 2.7 min (3 steps) on 16 vCPUs (Intel Xeon), summing to 14 min."]}}